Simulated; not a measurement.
{"formula": "Mg6ZrO8", "space_group": "Fm-3m", "property": "point defect", "of": {"defect": "interstitial Mg"}, "method": {"name": "r²SCAN supercell at one k-point, searched from several starting structures in PBEsol, corrected for its size, and set against HSE06's band edges", "program": "VASP 6.6.1, with our DFT code for the band edges and the permittivity, and pydefect 0.10.1 for the correction"}, "notes": ["Charges from +2 to 0 were calculated, in a supercell of 90 atoms whose images lie 10.5 Å apart. There, at one mean-value k-point, away from Γ, VASP relaxed six defect structures with PBEsol, and then, with r²SCAN, the best at each charge that the defect held. A relaxation stops, often at its first step in the second functional, once it is predicted to gain under 4 meV more in the first or 8 meV in the second, and that gain is counted. One that runs out of steps may have up to 50 meV left. The size correction (after Kumagai and Oba) uses a static permittivity of 12.2.", "Only its likeliest places were calculated, so a lower one may have been missed. Only the nearest neighbours are listed, so longer bonds may be left out. HSE06 often makes so wide a gap too narrow, by a few tenths of an eV or, in the widest, by over 2 eV, so levels may lie further from one edge or both than is given, and one just inside the true gap may be missed. The edges' error also passes into the formation energies of charged states, and of those with a shallow or localised carrier.", "The remaining notes are on the crystal's structure and ground state.", "The gap in r²SCAN is typically 20 to 30% too narrow, by our tests."], "caution": "Some of these results are doubtful; see the notes after them.", "structure": {"cell": {"a": 8.577}, "sites": [["Mg", "24d", 0, 0.25, 0.25], ["Zr", "4a", 0, 0, 0], ["O", "8c", 0.25, 0.25, 0.25], ["O", "24e", 0.2404, 0, 0]], "relaxed_in": "r²SCAN", "starting_structure": "a guess, made by putting other elements into a structure that a learned potential had relaxed, and scaling its cell"}, "values": {"host_band_gap_eV": 6.21, "stable_charges": [2, 1, 0], "further_charges_may_be_stable": true, "transition_levels": [{"charges": "+2/+1", "above_valence_band_eV": 4.74, "below_conduction_band_eV": 1.47, "kind": "electron localised at the defect"}, {"charges": "+1/0", "above_valence_band_eV": null, "below_conduction_band_eV": null}], "formation_energy_with_fermi_level_at_valence_band_top_eV": {"+2": -9.95, "+1": -5.2, "0": null}, "formation_energy_with_fermi_level_in_mid_gap_eV": -3.73, "growth_for_these_energies": {"favours_the_defect": "most", "chemical_potentials_from_elements_at_0_K_eV": {"Mg": -0.53}, "in_equilibrium_with": ["the phases into which the crystal would decompose, in its place", "solid MgO from the Materials Project", "solid ZrO₂ from the Materials Project", "solid ZrO (structure by analogy)"]}, "opposite_growth": {"chemical_potentials_from_elements_at_0_K_eV": {"Mg": -4.85}, "in_equilibrium_with": ["the phases into which the crystal would decompose, in its place", "O₂ gas at 1000 K and 1 bar", "solid MgO from the Materials Project"], "adds_to_formation_energy_eV": 4.32}, "unpaired_electrons": {"+2": 0, "+1": 1}, "capture_of_a_carrier": {"charge_before": 1, "captures": "hole", "zero_phonon_line_eV": 4.74, "relaxation_energy_eV": 1.17, "mean_phonon_energy_meV": 76, "huang_rhys_factor": 15.4, "classical_barrier_to_nonradiative_capture_eV": 2.72, "emission_peak_if_radiative_eV": 3.57, "emission_width_at_300_K_eV": 0.74}}, "ground_state": {"method": "r²SCAN", "program": "our DFT code", "energy_above_hull_meV_per_atom": 139, "magnetic_order": "none"}, "notes_on_the_results": {"notes": ["The perfect crystal gains by a distortion that a defect or a carrier set off in another calculation, so it is probably unstable at 0 K, and these numbers are for the undistorted form.", "Aligned by the mean electrostatic potential, HSE06's valence-band top lies 0.87 eV below r²SCAN's, and its conduction-band bottom 0.06 eV above r²SCAN's, whose gap is 5.28 eV with the supercell's settings. Unless it is said below, a deep level stays put while those edges move, so its depth changes by that edge's shift.", "At the level (+2/+1) the electron is localised on a single Zr (one with 6 O neighbours). Its energy is taken from the orbital that it fills, in the distorted cell with that orbital empty, since r²SCAN would spread it out, and moves with the conduction-band bottom from r²SCAN to HSE06. The level (+1/0) isn't given: a further electron may well be held like the one before it, but this method can't show how deeply. It isn't known whether the defect can turn negative.", "At a charge of +2, it has 6 O at 2.12 Å. At a charge of +1 the defect has the localised electron. 80% of its orbital is on one Zr. The Zr's 6 bonds to O, of 2.04 to 2.15 Å, lengthen by between 0.02 and 0.10 Å.", "These energies put the crystal 139 meV per atom above its competing phases of other formulas, so it is taken as level with them, which narrows the chemical potentials' range or fixes them. From its element at 0 K, whatever else that would form, it costs 0.53 eV less.", "At a charge of +1 the defect can capture a hole from the valence-band top, which frees 4.74 eV. The atoms then move, by 1.2 amu^½ Å in mass-weighted distance, and give 1.17 eV to phonons, so the emission peaks at 3.57 eV. Of that relaxation, 0.41 eV is the correction for the cell's size, mostly for the ions' polarisation beyond it. The motion and its forces are only those within the cell. By the forces that set off that motion, the phonons' mean energy is 76 meV, and so the Huang–Rhys factor is 15. That makes the band 0.70 eV wide at half its height in the cold, and 0.74 eV at 300 K. The two states' parabolas cross 2.7 eV up, which is the classical barrier to capture without light. Any error in HSE06's gap passes into these energies. Stiff modes rule the phonons' mean energy, so the Huang–Rhys factor is a lower bound. The hole is taken from its band's edge, though by this method it first traps itself in this crystal, by 0.58 eV, which would lower the zero-phonon line by as much. In our tests in GaN, this method's emission peaks were 0.15 to 0.9 eV too low.", "By this method an electron also traps itself in the perfect crystal, by 0.56 eV, so no more than the rest of its depth binds it to the defect.", "These numbers aren't settled, and are only for information. With the Fermi level at the valence-band top, the formation energy came out at 0.97 eV or less at a charge of 0. A bound isn't a run's energy, but that of the next charge with a weakly bound carrier added.", "O₂ is taken as no richer than at 1000 K and 1 bar, and all else is at 0 K. With the Fermi level less than 5.20 eV above the valence-band top its energy is below zero, so it would form until it had pushed the Fermi level back. No growth is in equilibrium with so unstable a crystal. Its own atoms' chemical potentials are on average 0.14 eV higher than those that are used, and one element's may be many times that, which would shift the formation energies, but not the levels."], "on_the_method": {"known_error": "This sort of defect wasn't checked systematically, but donors' levels deeper than 0.1 eV were 0.4 eV from measured ones on average, and anion vacancies' 0.6 eV; formation energies were 0.5 eV off for Schottky and Frenkel pairs, nearly all in halides, and a like calculation of neutral oxygen vacancies was 0.8 eV off."}}, "run_times": {"this_property": ["Our DFT code, r²SCAN single point (15 atoms, 4×4×4 k-mesh): 4 s on 4 vCPUs (AMD EPYC).", "Our DFT code, HSE06 single point with band energies (15 atoms, 3×3×3 k-mesh, bands at 1 k-point): 13 s on 16 vCPUs (AMD EPYC).", "Our DFT code, r²SCAN single point with band energies (15 atoms, 5×5×5 k-mesh, bands at 4 k-points): 6 s on 4 vCPUs (AMD EPYC).", "Our DFT code, r²SCAN DFPT Γ-point phonons, permittivity and Born charges with their ground state (15 atoms, 4×4×4 k-mesh, further k-points of its own for the field's response): 17 s on 16 vCPUs (AMD EPYC).", "pydefect, finite-size charge corrections, 9 runs: 2 s each on 4 vCPUs (AMD EPYC), summing to 18 s.", "Its runs, timed or not, include those on the perfect crystal, and any on an element, but not those behind its hull of competing phases."]}}